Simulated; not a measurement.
{"material": "amorphous Ti₀.₉B₀.₁O₁.₉₅ on GaN", "family": "amorphous insulators on GaN and silicon carbide", "design": {"channel": "GaN", "host": "Ti", "guest": "B", "share": 0.1, "nitrogen": 0}, "what": "one periodic stack of amorphous Ti₀.₉B₀.₁O₁.₉₅ and GaN(0001), with two interfaces", "formula": "Ga120Ti34B4H18N120O83", "method": "Quenched from the melt with the learned potential PET-MAD, and partly relaxed in r²SCAN with the channel's inner planes held. The barriers use this stack's line-up, HSE06 edges for the channel, and dielectric-dependent PBE0 edges for the vibrating glass. The channel is two mirrored halves, whose backs are capped with hydrogen and face each other across a gap.", "check_against_measurements": {"summary": "Barriers for holes were compared with 18 photoemission values from three groups, mostly of simple oxides on GaN. A change of insulator within one group's values was 0.63 eV off, against 1.03 eV for predicting no change, but among the metal oxides alone it was hardly better than predicting no change. Barriers for electrons failed the same check (1.6 eV off, no better than no change), and oxynitrides, the interface's own dipole and the other properties are unchecked.", "properties": {"barrier for holes": {"bar": "missed, with an error in a change of 0.63 eV, where 0.5 was allowed and predicting no change gives 1.03", "least_change_taken_as_resolved": "0.65 eV"}}, "failed": {"barrier for electrons": "an error in a change of 1.63 eV, against a bar of 0.50 and 1.60 for predicting no change"}}, "known_limit": "Against 12 measured cases on GaN and SiC, ten of this method's conduction edges were within about 0.8 eV, as often high as low. MgO's was about 3 eV too low, and that of an oxide of Al and Ti 1.5 eV too high. So a change in the barrier for electrons between insulators was no better than predicting none.", "caveats": ["By our own rule, a cell is partly crystallised if its cations' strongest Bragg peak is over half a perfect crystal's. Glassy ones have 0.15 to 0.4 of it, and some lie between.", "The hybrid's gaps of these glasses can miss those of real films by about 2 eV either way. Silica's is 9.9 eV against a measured 8.9 (Afanas'ev and Stesmans, 2000), and MgO's barriers on GaN are 2.3 eV for holes and 0.1 for electrons, against a measured 1.2 and 2.8 (Supardan and colleagues, 2019)."], "against_photoemission": "This very pair wasn't compared. In the check's TiO₂ on GaN, the insulator's conduction edge over the channel's valence edge is 0.53 eV above one group's measured value, and the barrier for holes is 0.34 eV above one group's measured value. This design may miss by another amount.", "quench_ps": 13.8, "partly_crystallised": false, "strongest_bragg_peak_of_the_cations": 0.303, "barriers_ev": {"electrons": 0.581, "holes": 0.932}, "r2scan_gap_at_one_k_point_ev": 2.405, "largest_force_left_ev_angstrom": 0.066, "structure_from_learned_potential": {"lattice_angstrom": [[9.567, 5.524, 0.0], [-9.567, 5.524, 0.0], [0.0, 0.0, 44.924]], "sites_fractional": [["Ga", 0.9955, 0.4957, 0.6238], ["Ga", 0.168, 0.8276, 0.625], ["Ga", 0.9955, 0.9933, 0.6227], ["Ga", 0.1651, 0.3236, 0.6241], ["Ga", 0.3296, 0.657, 0.6255], ["Ga", 0.328, 0.159, 0.6241], ["Ga", 0.4947, 0.4993, 0.6243], ["Ga", 0.6669, 0.8298, 0.6236], ["Ga", 0.4964, 0.9978, 0.6246], ["Ga", 0.6636, 0.3284, 0.625], ["Ga", 0.8292, 0.6594, 0.6261], ["Ga", 0.8269, 0.1612, 0.6228], ["N", 0.1661, 0.6608, 0.6104], ["N", 0.3304, 0.9942, 0.6094], ["N", 0.1626, 0.1573, 0.6087], ["N", 0.3266, 0.4929, 0.6094], ["N", 0.4967, 0.8281, 0.6122], ["N", 0.4958, 0.3304, 0.612], ["N", 0.6657, 0.6619, 0.61], ["N", 0.8313, 0.9972, 0.6091], ["N", 0.6608, 0.1632, 0.6091], ["N", 0.8285, 0.4956, 0.6102], ["N", 0.9981, 0.825, 0.6114], ["N", 0.9981, 0.3286, 0.6113], ["Ga", 0.1671, 0.6662, 0.567], ["Ga", 0.3329, 0.9992, 0.5666], ["Ga", 0.1665, 0.1656, 0.5661], ["Ga", 0.3324, 0.4993, 0.5665], ["Ga", 0.4993, 0.8326, 0.5674], ["Ga", 0.4995, 0.333, 0.5675], ["Ga", 0.667, 0.6658, 0.5668], ["Ga", 0.8333, 0.9998, 0.5661], ["Ga", 0.6655, 0.1665, 0.5663], ["Ga", 0.8325, 0.4997, 0.5669], ["Ga", 0.9999, 0.8317, 0.5673], ["Ga", 0.0003, 0.333, 0.5671], ["N", 0.0, 0.5, 0.5525], ["N", 0.1667, 0.8333, 0.5525], ["N", 0.0, 0.0, 0.5525], ["N", 0.1667, 0.3333, 0.5525], ["N", 0.3333, 0.6667, 0.5525], ["N", 0.3333, 0.1667, 0.5525], ["N", 0.5, 0.5, 0.5525], ["N", 0.6667, 0.8333, 0.5525], ["N", 0.5, 0.0, 0.5525], ["N", 0.6667, 0.3333, 0.5525], ["N", 0.8333, 0.6667, 0.5525], ["N", 0.8333, 0.1667, 0.5525], ["Ga", 0.0, 0.5, 0.5089], ["Ga", 0.1667, 0.8333, 0.5089], ["Ga", 0.0, 0.0, 0.5089], ["Ga", 0.1667, 0.3333, 0.5089], ["Ga", 0.3333, 0.6667, 0.5089], ["Ga", 0.3333, 0.1667, 0.5089], ["Ga", 0.5, 0.5, 0.5089], ["Ga", 0.6667, 0.8333, 0.5089], ["Ga", 0.5, 0.0, 0.5089], ["Ga", 0.6667, 0.3333, 0.5089], ["Ga", 0.8333, 0.6667, 0.5089], ["Ga", 0.8333, 0.1667, 0.5089], ["N", 0.1667, 0.6667, 0.4947], ["N", 0.3333, 1.0, 0.4947], ["N", 0.1667, 0.1667, 0.4947], ["N", 0.3333, 0.5, 0.4947], ["N", 0.5, 0.8333, 0.4947], ["N", 0.5, 0.3333, 0.4947], ["N", 0.6667, 0.6667, 0.4947], ["N", 0.8333, 1.0, 0.4947], ["N", 0.6667, 0.1667, 0.4947], ["N", 0.8333, 0.5, 0.4947], ["N", 0.0, 0.8333, 0.4947], ["N", 1.0, 0.3333, 0.4947], ["Ga", 0.1667, 0.6667, 0.4511], ["Ga", 0.3333, 1.0, 0.4511], ["Ga", 0.1667, 0.1667, 0.4511], ["Ga", 0.3333, 0.5, 0.4511], ["Ga", 0.5, 0.8333, 0.4511], ["Ga", 0.5, 0.3333, 0.4511], ["Ga", 0.6667, 0.6667, 0.4511], ["Ga", 0.8333, 1.0, 0.4511], ["Ga", 0.6667, 0.1667, 0.4511], ["Ga", 0.8333, 0.5, 0.4511], ["Ga", 0.0, 0.8333, 0.4511], ["Ga", 1.0, 0.3333, 0.4511], ["N", 0.0, 0.5, 0.4369], ["N", 0.1667, 0.8333, 0.4369], ["N", 0.0, 0.0, 0.4369], ["N", 0.1667, 0.3333, 0.4369], ["N", 0.3333, 0.6667, 0.4369], ["N", 0.3333, 0.1667, 0.4369], ["N", 0.5, 0.5, 0.4369], ["N", 0.6667, 0.8333, 0.4369], ["N", 0.5, 0.0, 0.4369], ["N", 0.6667, 0.3333, 0.4369], ["N", 0.8333, 0.6667, 0.4369], ["N", 0.8333, 0.1667, 0.4369], ["Ga", 0.0, 0.5, 0.3933], ["Ga", 0.1667, 0.8333, 0.3933], ["Ga", 0.0, 0.0, 0.3933], ["Ga", 0.1667, 0.3333, 0.3933], ["Ga", 0.3333, 0.6667, 0.3933], ["Ga", 0.3333, 0.1667, 0.3933], ["Ga", 0.5, 0.5, 0.3933], ["Ga", 0.6667, 0.8333, 0.3933], ["Ga", 0.5, 0.0, 0.3933], ["Ga", 0.6667, 0.3333, 0.3933], ["Ga", 0.8333, 0.6667, 0.3933], ["Ga", 0.8333, 0.1667, 0.3933], ["N", 0.1667, 0.6667, 0.3791], ["N", 0.3333, 1.0, 0.3791], ["N", 0.1667, 0.1667, 0.3791], ["N", 0.3333, 0.5, 0.3791], ["N", 0.5, 0.8333, 0.3791], ["N", 0.5, 0.3333, 0.3791], ["N", 0.6667, 0.6667, 0.3791], ["N", 0.8333, 1.0, 0.3791], ["N", 0.6667, 0.1667, 0.3791], ["N", 0.8333, 0.5, 0.3791], ["N", 0.0, 0.8333, 0.3791], ["N", 1.0, 0.3333, 0.3791], ["H", 0.3333, 1.0, 0.3564], ["H", 0.1667, 0.1667, 0.3564], ["H", 0.3333, 0.5, 0.3564], ["H", 0.5, 0.8333, 0.3564], ["H", 0.6667, 0.6667, 0.3564], ["H", 0.6667, 0.1667, 0.3564], ["H", 0.8333, 0.5, 0.3564], ["H", 0.0, 0.8333, 0.3564], ["H", 1.0, 0.3333, 0.3564], ["Ga", 0.9991, 0.5005, 0.0016], ["Ga", 0.165, 0.8321, 0.0001], ["Ga", 0.9974, 0.0038, 0.9996], ["Ga", 0.1675, 0.3352, 0.0011], ["Ga", 0.3343, 0.6706, 0.9989], ["Ga", 0.3331, 0.1685, 0.0013], ["Ga", 0.4987, 0.4998, 0.0014], ["Ga", 0.6611, 0.8323, 0.9975], ["Ga", 0.4964, 0.0074, 0.0002], ["Ga", 0.6666, 0.3343, 0.0026], ["Ga", 0.8332, 0.6684, 0.9968], ["Ga", 0.8328, 0.1704, 0.0014], ["N", 0.168, 0.6671, 0.0149], ["N", 0.327, 0.9996, 0.0151], ["N", 0.1654, 0.167, 0.0146], ["N", 0.3347, 0.5049, 0.0141], ["N", 0.4984, 0.839, 0.013], ["N", 0.4978, 0.3341, 0.0157], ["N", 0.6675, 0.6685, 0.0131], ["N", 0.8271, 0.9985, 0.0134], ["N", 0.6651, 0.1681, 0.0155], ["N", 0.8343, 0.5053, 0.0145], ["N", 0.9966, 0.8344, 0.0124], ["N", 0.0029, 0.3354, 0.0154], ["Ga", 0.1675, 0.6669, 0.0578], ["Ga", 0.3324, 0.9997, 0.058], ["Ga", 0.1665, 0.1664, 0.0579], ["Ga", 0.3335, 0.5011, 0.0577], ["Ga", 0.5, 0.8341, 0.057], ["Ga", 0.4995, 0.3333, 0.0585], ["Ga", 0.6678, 0.6675, 0.057], ["Ga", 0.8319, 0.9992, 0.0572], ["Ga", 0.6663, 0.1665, 0.0583], ["Ga", 0.8339, 0.5017, 0.0578], ["Ga", 0.9993, 0.833, 0.0569], ["Ga", 0.0007, 0.3338, 0.0583], ["N", 0.0, 0.5, 0.0721], ["N", 0.1667, 0.8333, 0.0721], ["N", 0.0, 0.0, 0.0721], ["N", 0.1667, 0.3333, 0.0721], ["N", 0.3333, 0.6667, 0.0721], ["N", 0.3333, 0.1667, 0.0721], ["N", 0.5, 0.5, 0.0721], ["N", 0.6667, 0.8333, 0.0721], ["N", 0.5, 0.0, 0.0721], ["N", 0.6667, 0.3333, 0.0721], ["N", 0.8333, 0.6667, 0.0721], ["N", 0.8333, 0.1667, 0.0721], ["Ga", 0.0, 0.5, 0.1156], ["Ga", 0.1667, 0.8333, 0.1156], ["Ga", 0.0, 0.0, 0.1156], ["Ga", 0.1667, 0.3333, 0.1156], ["Ga", 0.3333, 0.6667, 0.1156], ["Ga", 0.3333, 0.1667, 0.1156], ["Ga", 0.5, 0.5, 0.1156], ["Ga", 0.6667, 0.8333, 0.1156], ["Ga", 0.5, 0.0, 0.1156], ["Ga", 0.6667, 0.3333, 0.1156], ["Ga", 0.8333, 0.6667, 0.1156], ["Ga", 0.8333, 0.1667, 0.1156], ["N", 0.1667, 0.6667, 0.1299], ["N", 0.3333, 1.0, 0.1299], ["N", 0.1667, 0.1667, 0.1299], ["N", 0.3333, 0.5, 0.1299], ["N", 0.5, 0.8333, 0.1299], ["N", 0.5, 0.3333, 0.1299], ["N", 0.6667, 0.6667, 0.1299], ["N", 0.8333, 1.0, 0.1299], ["N", 0.6667, 0.1667, 0.1299], ["N", 0.8333, 0.5, 0.1299], ["N", 0.0, 0.8333, 0.1299], ["N", 1.0, 0.3333, 0.1299], ["Ga", 0.1667, 0.6667, 0.1734], ["Ga", 0.3333, 1.0, 0.1734], ["Ga", 0.1667, 0.1667, 0.1734], ["Ga", 0.3333, 0.5, 0.1734], ["Ga", 0.5, 0.8333, 0.1734], ["Ga", 0.5, 0.3333, 0.1734], ["Ga", 0.6667, 0.6667, 0.1734], ["Ga", 0.8333, 1.0, 0.1734], ["Ga", 0.6667, 0.1667, 0.1734], ["Ga", 0.8333, 0.5, 0.1734], ["Ga", 0.0, 0.8333, 0.1734], ["Ga", 1.0, 0.3333, 0.1734], ["N", 0.0, 0.5, 0.1877], ["N", 0.1667, 0.8333, 0.1877], ["N", 0.0, 0.0, 0.1877], ["N", 0.1667, 0.3333, 0.1877], ["N", 0.3333, 0.6667, 0.1877], ["N", 0.3333, 0.1667, 0.1877], ["N", 0.5, 0.5, 0.1877], ["N", 0.6667, 0.8333, 0.1877], ["N", 0.5, 0.0, 0.1877], ["N", 0.6667, 0.3333, 0.1877], ["N", 0.8333, 0.6667, 0.1877], ["N", 0.8333, 0.1667, 0.1877], ["Ga", 0.0, 0.5, 0.2313], ["Ga", 0.1667, 0.8333, 0.2313], ["Ga", 0.0, 0.0, 0.2313], ["Ga", 0.1667, 0.3333, 0.2313], ["Ga", 0.3333, 0.6667, 0.2313], ["Ga", 0.3333, 0.1667, 0.2313], ["Ga", 0.5, 0.5, 0.2313], ["Ga", 0.6667, 0.8333, 0.2313], ["Ga", 0.5, 0.0, 0.2313], ["Ga", 0.6667, 0.3333, 0.2313], ["Ga", 0.8333, 0.6667, 0.2313], ["Ga", 0.8333, 0.1667, 0.2313], ["N", 0.1667, 0.6667, 0.2455], ["N", 0.3333, 1.0, 0.2455], ["N", 0.1667, 0.1667, 0.2455], ["N", 0.3333, 0.5, 0.2455], ["N", 0.5, 0.8333, 0.2455], ["N", 0.5, 0.3333, 0.2455], ["N", 0.6667, 0.6667, 0.2455], ["N", 0.8333, 1.0, 0.2455], ["N", 0.6667, 0.1667, 0.2455], ["N", 0.8333, 0.5, 0.2455], ["N", 0.0, 0.8333, 0.2455], ["N", 1.0, 0.3333, 0.2455], ["H", 0.3333, 1.0, 0.2682], ["H", 0.1667, 0.1667, 0.2682], ["H", 0.3333, 0.5, 0.2682], ["H", 0.5, 0.8333, 0.2682], ["H", 0.6667, 0.6667, 0.2682], ["H", 0.6667, 0.1667, 0.2682], ["H", 0.8333, 0.5, 0.2682], ["H", 0.0, 0.8333, 0.2682], ["H", 1.0, 0.3333, 0.2682], ["Ti", 0.3142, 0.993, 0.6892], ["O", 0.0268, 0.9933, 0.8499], ["O", 0.1664, 0.8042, 0.96], ["O", 0.8488, 0.1434, 0.7545], ["Ti", 0.6584, 0.1308, 0.6883], ["O", 0.0098, 0.1943, 0.7073], ["O", 0.003, 0.4265, 0.7605], ["O", 0.8428, 0.2237, 0.9632], ["O", 0.1557, 0.3408, 0.8615], ["O", 0.6882, 0.8913, 0.8541], ["O", 0.33, 0.6682, 0.9563], ["Ti", 0.8161, 0.8116, 0.6862], ["O", 0.8475, 0.9279, 0.9011], ["O", 0.4887, 0.54, 0.8531], ["Ti", 0.1707, 0.6617, 0.9401], ["O", 0.1743, 0.0236, 0.7105], ["B", 0.9235, 0.4299, 0.7845], ["O", 0.1842, 0.2812, 0.6627], ["Ti", 0.1093, 0.1325, 0.6869], ["O", 0.619, 0.7971, 0.9576], ["O", 0.4738, 0.7066, 0.8147], ["O", 0.0327, 0.0452, 0.7745], ["O", 0.02, 0.4645, 0.862], ["B", 0.1581, 0.0211, 0.8445], ["O", 0.3801, 0.3685, 0.8008], ["Ti", 0.5044, 0.6869, 0.9287], ["O", 0.904, 0.3605, 0.8098], ["O", 0.4574, 0.0788, 0.7191], ["O", 0.6572, 0.5825, 0.7731], ["O", 0.4928, 0.4881, 0.9589], ["Ti", 0.7898, 0.4681, 0.6942], ["O", 0.6796, 0.3324, 0.6663], ["Ti", 0.9443, 0.2884, 0.7295], ["O", 0.5036, 0.1529, 0.7957], ["O", 0.9858, 0.0287, 0.9596], ["Ti", 0.6198, 0.2558, 0.8914], ["O", 0.0911, 0.2624, 0.8082], ["O", 0.3113, 0.6177, 0.668], ["O", 0.6621, 0.3723, 0.9633], ["Ti", 0.2605, 0.4947, 0.7425], ["O", 0.9887, 0.523, 0.6641], ["O", 0.703, 0.835, 0.6635], ["O", 0.3882, 0.8937, 0.7749], ["Ti", 0.9176, 0.5498, 0.8656], ["O", 0.0434, 0.7855, 0.7632], ["O", 0.6221, 0.8657, 0.7655], ["Ti", 0.3134, 0.3359, 0.9344], ["O", 0.3986, 0.0871, 0.9161], ["O", 0.4839, 0.0548, 0.9618], ["O", 0.3956, 0.5369, 0.7103], ["Ti", 0.0748, 0.954, 0.7481], ["O", 0.8647, 0.1498, 0.8526], ["B", 0.4151, 0.1069, 0.947], ["O", 0.1961, 0.1927, 0.9112], ["O", 0.2264, 0.7762, 0.9056], ["Ti", 0.0107, 0.0712, 0.9218], ["O", 0.301, 0.115, 0.6643], ["Ti", 0.5809, 0.5729, 0.7354], ["Ti", 0.0794, 0.6507, 0.749], ["Ti", 0.2269, 0.9351, 0.9032], ["O", 0.055, 0.9114, 0.9152], ["O", 0.7968, 0.7088, 0.8682], ["O", 0.2114, 0.7667, 0.7201], ["O", 0.5472, 0.3782, 0.9065], ["Ti", 0.8638, 0.7557, 0.9125], ["O", 0.6612, 0.5221, 0.825], ["Ti", 0.8152, 0.6254, 0.802], ["O", 0.2039, 0.8179, 0.6658], ["O", 0.244, 0.6326, 0.7652], ["O", 0.9641, 0.5875, 0.7151], ["O", 0.8223, 0.6587, 0.669], ["Ti", 0.5085, 0.5377, 0.8065], ["O", 0.5127, 0.791, 0.8984], ["Ti", 0.4747, 0.7919, 0.8544], ["O", 0.4459, 0.9288, 0.8415], ["Ti", 0.6211, 0.5296, 0.8713], ["O", 0.1334, 0.4851, 0.713], ["O", 0.3551, 0.182, 0.9594], ["O", 0.982, 0.979, 0.6645], ["O", 0.5049, 0.1999, 0.8578], ["O", 0.673, 0.0009, 0.7113], ["Ti", 0.0012, 0.3085, 0.8371], ["O", 0.2064, 0.3209, 0.7535], ["B", 0.3935, 0.561, 0.6798], ["O", 0.4888, 0.0217, 0.6657], ["Ti", 0.8389, 0.8659, 0.8459], ["O", 0.1936, 0.332, 0.9605], ["O", 0.9245, 0.1807, 0.9114], ["Ti", 0.4192, 0.0592, 0.761], ["O", 0.0074, 0.5112, 0.9607], ["Ti", 0.4129, 0.075, 0.8306], ["O", 0.7878, 0.349, 0.9142], ["O", 0.2266, 0.97, 0.8626], ["Ti", 0.4413, 0.7594, 0.7784], ["Ti", 0.1924, 0.2113, 0.7883], ["O", 0.9101, 0.9245, 0.7232], ["O", 0.8277, 0.7989, 0.8095], ["Ti", 0.1386, 0.6322, 0.689], ["Ti", 0.2103, 0.4908, 0.8828], ["O", 0.6454, 0.1005, 0.8917], ["O", 0.7802, 0.143, 0.6622], ["O", 0.4418, 0.5852, 0.7638], ["O", 0.3025, 0.649, 0.861], ["O", 0.6488, 0.6367, 0.9109], ["O", 0.8117, 0.6647, 0.9536], ["O", 0.9438, 0.6429, 0.8315], ["O", 0.4806, 0.5378, 0.6632], ["O", 0.7285, 0.4232, 0.8667], ["O", 0.9323, 0.6438, 0.9021], ["O", 0.6777, 0.7339, 0.718], ["Ti", 0.6454, 0.4901, 0.9406], ["Ti", 0.7725, 0.0499, 0.8849], ["O", 0.6583, 0.4746, 0.7167], ["O", 0.2664, 0.0746, 0.7632], ["O", 0.7988, 0.3029, 0.7118], ["O", 0.3511, 0.4955, 0.9114], ["Ti", 0.9244, 0.3414, 0.9335], ["Ti", 0.763, 0.9651, 0.7399], ["O", 0.1048, 0.4876, 0.9157], ["O", 0.242, 0.0969, 0.8214], ["O", 0.8857, 0.5287, 0.7779]]}, "structure_after_r2scan": {"lattice_angstrom": [[9.567, 5.524, 0.0], [-9.567, 5.524, 0.0], [0.0, 0.0, 44.924]], "sites_fractional": [["Ga", 0.998, 0.4986, 0.6245], ["Ga", 0.1712, 0.8307, 0.6252], ["Ga", 0.9988, 0.9962, 0.6227], ["Ga", 0.1686, 0.3266, 0.624], ["Ga", 0.3326, 0.6597, 0.6255], ["Ga", 0.3308, 0.162, 0.6241], ["Ga", 0.4975, 0.5022, 0.6243], ["Ga", 0.67, 0.8319, 0.6239], ["Ga", 0.4994, 0.0009, 0.6246], ["Ga", 0.6666, 0.3313, 0.6252], ["Ga", 0.8327, 0.663, 0.6259], ["Ga", 0.8296, 0.1636, 0.623], ["N", 0.1685, 0.6632, 0.6107], ["N", 0.3332, 0.9969, 0.6095], ["N", 0.1652, 0.1598, 0.6087], ["N", 0.3296, 0.4959, 0.6093], ["N", 0.4997, 0.8307, 0.6123], ["N", 0.4987, 0.3331, 0.612], ["N", 0.6688, 0.6647, 0.61], ["N", 0.8341, 0.9996, 0.6092], ["N", 0.6637, 0.166, 0.6092], ["N", 0.8316, 0.4983, 0.6104], ["N", 0.0014, 0.8281, 0.6113], ["N", 0.0009, 0.3316, 0.6115], ["Ga", 0.1673, 0.6664, 0.5672], ["Ga", 0.3332, 0.9995, 0.5667], ["Ga", 0.1667, 0.1659, 0.5661], ["Ga", 0.3327, 0.4997, 0.5665], ["Ga", 0.4997, 0.833, 0.5675], ["Ga", 0.5, 0.3334, 0.5675], ["Ga", 0.6675, 0.6663, 0.5669], ["Ga", 0.8335, 0.0001, 0.5662], ["Ga", 0.6658, 0.1668, 0.5664], ["Ga", 0.8328, 0.5001, 0.567], ["Ga", 0.0003, 0.8321, 0.5673], ["Ga", 0.0006, 0.3335, 0.5673], ["N", 0.0, 0.5, 0.5525], ["N", 0.1667, 0.8333, 0.5525], ["N", 0.0, 0.0, 0.5525], ["N", 0.1667, 0.3333, 0.5525], ["N", 0.3333, 0.6667, 0.5525], ["N", 0.3333, 0.1667, 0.5525], ["N", 0.5, 0.5, 0.5525], ["N", 0.6667, 0.8333, 0.5525], ["N", 0.5, 0.0, 0.5525], ["N", 0.6667, 0.3333, 0.5525], ["N", 0.8333, 0.6667, 0.5525], ["N", 0.8333, 0.1667, 0.5525], ["Ga", 0.0, 0.5, 0.5089], ["Ga", 0.1667, 0.8333, 0.5089], ["Ga", 0.0, 0.0, 0.5089], ["Ga", 0.1667, 0.3333, 0.5089], ["Ga", 0.3333, 0.6667, 0.5089], ["Ga", 0.3333, 0.1667, 0.5089], ["Ga", 0.5, 0.5, 0.5089], ["Ga", 0.6667, 0.8333, 0.5089], ["Ga", 0.5, 0.0, 0.5089], ["Ga", 0.6667, 0.3333, 0.5089], ["Ga", 0.8333, 0.6667, 0.5089], ["Ga", 0.8333, 0.1667, 0.5089], ["N", 0.1667, 0.6667, 0.4947], ["N", 0.3333, 1.0, 0.4947], ["N", 0.1667, 0.1667, 0.4947], ["N", 0.3333, 0.5, 0.4947], ["N", 0.5, 0.8333, 0.4947], ["N", 0.5, 0.3333, 0.4947], ["N", 0.6667, 0.6667, 0.4947], ["N", 0.8333, 1.0, 0.4947], ["N", 0.6667, 0.1667, 0.4947], ["N", 0.8333, 0.5, 0.4947], ["N", 0.0, 0.8333, 0.4947], ["N", 1.0, 0.3333, 0.4947], ["Ga", 0.1667, 0.6667, 0.4511], ["Ga", 0.3333, 1.0, 0.4511], ["Ga", 0.1667, 0.1667, 0.4511], ["Ga", 0.3333, 0.5, 0.4511], ["Ga", 0.5, 0.8333, 0.4511], ["Ga", 0.5, 0.3333, 0.4511], ["Ga", 0.6667, 0.6667, 0.4511], ["Ga", 0.8333, 1.0, 0.4511], ["Ga", 0.6667, 0.1667, 0.4511], ["Ga", 0.8333, 0.5, 0.4511], ["Ga", 0.0, 0.8333, 0.4511], ["Ga", 1.0, 0.3333, 0.4511], ["N", 0.0, 0.5, 0.4369], ["N", 0.1667, 0.8333, 0.4369], ["N", 0.0, 0.0, 0.4369], ["N", 0.1667, 0.3333, 0.4369], ["N", 0.3333, 0.6667, 0.4369], ["N", 0.3333, 0.1667, 0.4369], ["N", 0.5, 0.5, 0.4369], ["N", 0.6667, 0.8333, 0.4369], ["N", 0.5, 0.0, 0.4369], ["N", 0.6667, 0.3333, 0.4369], ["N", 0.8333, 0.6667, 0.4369], ["N", 0.8333, 0.1667, 0.4369], ["Ga", 0.0, 0.5, 0.3933], ["Ga", 0.1667, 0.8333, 0.3933], ["Ga", 0.0, 0.0, 0.3933], ["Ga", 0.1667, 0.3333, 0.3933], ["Ga", 0.3333, 0.6667, 0.3933], ["Ga", 0.3333, 0.1667, 0.3933], ["Ga", 0.5, 0.5, 0.3933], ["Ga", 0.6667, 0.8333, 0.3933], ["Ga", 0.5, 0.0, 0.3933], ["Ga", 0.6667, 0.3333, 0.3933], ["Ga", 0.8333, 0.6667, 0.3933], ["Ga", 0.8333, 0.1667, 0.3933], ["N", 0.1667, 0.6667, 0.3791], ["N", 0.3333, 1.0, 0.3791], ["N", 0.1667, 0.1667, 0.3791], ["N", 0.3333, 0.5, 0.3791], ["N", 0.5, 0.8333, 0.3791], ["N", 0.5, 0.3333, 0.3791], ["N", 0.6667, 0.6667, 0.3791], ["N", 0.8333, 1.0, 0.3791], ["N", 0.6667, 0.1667, 0.3791], ["N", 0.8333, 0.5, 0.3791], ["N", 0.0, 0.8333, 0.3791], ["N", 1.0, 0.3333, 0.3791], ["H", 0.3333, 1.0, 0.3564], ["H", 0.1667, 0.1667, 0.3564], ["H", 0.3333, 0.5, 0.3564], ["H", 0.5, 0.8333, 0.3564], ["H", 0.6667, 0.6667, 0.3564], ["H", 0.6667, 0.1667, 0.3564], ["H", 0.8333, 0.5, 0.3564], ["H", 0.0, 0.8333, 0.3564], ["H", 1.0, 0.3333, 0.3564], ["Ga", 0.0012, 0.5018, 0.0016], ["Ga", 0.1671, 0.8332, 0.9998], ["Ga", 0.9993, 0.0051, 0.9999], ["Ga", 0.1684, 0.3363, 0.0013], ["Ga", 0.3366, 0.6715, 0.9988], ["Ga", 0.3352, 0.1697, 0.0015], ["Ga", 0.5009, 0.5005, 0.0012], ["Ga", 0.6631, 0.8334, 0.9976], ["Ga", 0.4981, 0.0089, 0.0002], ["Ga", 0.6685, 0.3355, 0.0019], ["Ga", 0.8347, 0.6699, 0.997], ["Ga", 0.8343, 0.1717, 0.001], ["N", 0.1702, 0.6684, 0.0147], ["N", 0.3285, 0.0006, 0.0151], ["N", 0.1676, 0.1687, 0.0146], ["N", 0.3367, 0.5055, 0.014], ["N", 0.5002, 0.8402, 0.0129], ["N", 0.5005, 0.3354, 0.0156], ["N", 0.6688, 0.6693, 0.0132], ["N", 0.8291, 0.0001, 0.0133], ["N", 0.667, 0.1696, 0.0153], ["N", 0.8361, 0.5066, 0.0142], ["N", 0.9989, 0.8356, 0.0124], ["N", 0.004, 0.3366, 0.0154], ["Ga", 0.1678, 0.6671, 0.0577], ["Ga", 0.3325, 0.9997, 0.058], ["Ga", 0.1668, 0.1667, 0.0579], ["Ga", 0.3339, 0.5013, 0.0577], ["Ga", 0.5001, 0.8344, 0.0569], ["Ga", 0.5, 0.3336, 0.0584], ["Ga", 0.6678, 0.6675, 0.057], ["Ga", 0.832, 0.9995, 0.0571], ["Ga", 0.6665, 0.1668, 0.0582], ["Ga", 0.8339, 0.5018, 0.0576], ["Ga", 0.9995, 0.8331, 0.0568], ["Ga", 0.0007, 0.3339, 0.0583], ["N", 0.0, 0.5, 0.0721], ["N", 0.1667, 0.8333, 0.0721], ["N", 0.0, 0.0, 0.0721], ["N", 0.1667, 0.3333, 0.0721], ["N", 0.3333, 0.6667, 0.0721], ["N", 0.3333, 0.1667, 0.0721], ["N", 0.5, 0.5, 0.0721], ["N", 0.6667, 0.8333, 0.0721], ["N", 0.5, 0.0, 0.0721], ["N", 0.6667, 0.3333, 0.0721], ["N", 0.8333, 0.6667, 0.0721], ["N", 0.8333, 0.1667, 0.0721], ["Ga", 0.0, 0.5, 0.1156], ["Ga", 0.1667, 0.8333, 0.1156], ["Ga", 0.0, 0.0, 0.1156], ["Ga", 0.1667, 0.3333, 0.1156], ["Ga", 0.3333, 0.6667, 0.1156], ["Ga", 0.3333, 0.1667, 0.1156], ["Ga", 0.5, 0.5, 0.1156], ["Ga", 0.6667, 0.8333, 0.1156], ["Ga", 0.5, 0.0, 0.1156], ["Ga", 0.6667, 0.3333, 0.1156], ["Ga", 0.8333, 0.6667, 0.1156], ["Ga", 0.8333, 0.1667, 0.1156], ["N", 0.1667, 0.6667, 0.1299], ["N", 0.3333, 1.0, 0.1299], ["N", 0.1667, 0.1667, 0.1299], ["N", 0.3333, 0.5, 0.1299], ["N", 0.5, 0.8333, 0.1299], ["N", 0.5, 0.3333, 0.1299], ["N", 0.6667, 0.6667, 0.1299], ["N", 0.8333, 1.0, 0.1299], ["N", 0.6667, 0.1667, 0.1299], ["N", 0.8333, 0.5, 0.1299], ["N", 0.0, 0.8333, 0.1299], ["N", 1.0, 0.3333, 0.1299], ["Ga", 0.1667, 0.6667, 0.1734], ["Ga", 0.3333, 1.0, 0.1734], ["Ga", 0.1667, 0.1667, 0.1734], ["Ga", 0.3333, 0.5, 0.1734], ["Ga", 0.5, 0.8333, 0.1734], ["Ga", 0.5, 0.3333, 0.1734], ["Ga", 0.6667, 0.6667, 0.1734], ["Ga", 0.8333, 1.0, 0.1734], ["Ga", 0.6667, 0.1667, 0.1734], ["Ga", 0.8333, 0.5, 0.1734], ["Ga", 0.0, 0.8333, 0.1734], ["Ga", 1.0, 0.3333, 0.1734], ["N", 0.0, 0.5, 0.1877], ["N", 0.1667, 0.8333, 0.1877], ["N", 0.0, 0.0, 0.1877], ["N", 0.1667, 0.3333, 0.1877], ["N", 0.3333, 0.6667, 0.1877], ["N", 0.3333, 0.1667, 0.1877], ["N", 0.5, 0.5, 0.1877], ["N", 0.6667, 0.8333, 0.1877], ["N", 0.5, 0.0, 0.1877], ["N", 0.6667, 0.3333, 0.1877], ["N", 0.8333, 0.6667, 0.1877], ["N", 0.8333, 0.1667, 0.1877], ["Ga", 0.0, 0.5, 0.2313], ["Ga", 0.1667, 0.8333, 0.2313], ["Ga", 0.0, 0.0, 0.2313], ["Ga", 0.1667, 0.3333, 0.2313], ["Ga", 0.3333, 0.6667, 0.2313], ["Ga", 0.3333, 0.1667, 0.2313], ["Ga", 0.5, 0.5, 0.2313], ["Ga", 0.6667, 0.8333, 0.2313], ["Ga", 0.5, 0.0, 0.2313], ["Ga", 0.6667, 0.3333, 0.2313], ["Ga", 0.8333, 0.6667, 0.2313], ["Ga", 0.8333, 0.1667, 0.2313], ["N", 0.1667, 0.6667, 0.2455], ["N", 0.3333, 1.0, 0.2455], ["N", 0.1667, 0.1667, 0.2455], ["N", 0.3333, 0.5, 0.2455], ["N", 0.5, 0.8333, 0.2455], ["N", 0.5, 0.3333, 0.2455], ["N", 0.6667, 0.6667, 0.2455], ["N", 0.8333, 1.0, 0.2455], ["N", 0.6667, 0.1667, 0.2455], ["N", 0.8333, 0.5, 0.2455], ["N", 0.0, 0.8333, 0.2455], ["N", 1.0, 0.3333, 0.2455], ["H", 0.3333, 1.0, 0.2682], ["H", 0.1667, 0.1667, 0.2682], ["H", 0.3333, 0.5, 0.2682], ["H", 0.5, 0.8333, 0.2682], ["H", 0.6667, 0.6667, 0.2682], ["H", 0.6667, 0.1667, 0.2682], ["H", 0.8333, 0.5, 0.2682], ["H", 0.0, 0.8333, 0.2682], ["H", 1.0, 0.3333, 0.2682], ["Ti", 0.3247, 0.0002, 0.689], ["O", 0.0365, 0.0046, 0.8505], ["O", 0.172, 0.8064, 0.9596], ["O", 0.8635, 0.1516, 0.7541], ["Ti", 0.6665, 0.1391, 0.6885], ["O", 0.0235, 0.2026, 0.7067], ["O", 0.0139, 0.4316, 0.7603], ["O", 0.8465, 0.2254, 0.9628], ["O", 0.1646, 0.3415, 0.8629], ["O", 0.6972, 0.9015, 0.8539], ["O", 0.3362, 0.6707, 0.9563], ["Ti", 0.8279, 0.8207, 0.686], ["O", 0.8514, 0.9325, 0.9014], ["O", 0.4985, 0.5417, 0.8522], ["Ti", 0.1771, 0.6635, 0.9401], ["O", 0.1869, 0.0313, 0.7105], ["B", 0.9393, 0.4381, 0.7847], ["O", 0.197, 0.2898, 0.6624], ["Ti", 0.1241, 0.1404, 0.6864], ["O", 0.6254, 0.7983, 0.9575], ["O", 0.4907, 0.7158, 0.8144], ["O", 0.0471, 0.0568, 0.7744], ["O", 0.0407, 0.476, 0.8611], ["B", 0.1665, 0.0294, 0.8445], ["O", 0.3994, 0.377, 0.7991], ["Ti", 0.5112, 0.6896, 0.9285], ["O", 0.9176, 0.3674, 0.8098], ["O", 0.4679, 0.0872, 0.7189], ["O", 0.6746, 0.5952, 0.7723], ["O", 0.4975, 0.4877, 0.9587], ["Ti", 0.8046, 0.4748, 0.6936], ["O", 0.6871, 0.3386, 0.6664], ["Ti", 0.9568, 0.2956, 0.7288], ["O", 0.5119, 0.1558, 0.7964], ["O", 0.9903, 0.0296, 0.9598], ["Ti", 0.647, 0.2739, 0.8888], ["O", 0.1102, 0.2748, 0.8086], ["O", 0.3184, 0.6252, 0.668], ["O", 0.6684, 0.3726, 0.9623], ["Ti", 0.2735, 0.5029, 0.7422], ["O", 0.9912, 0.5281, 0.6649], ["O", 0.7138, 0.8434, 0.6635], ["O", 0.3979, 0.8997, 0.7741], ["Ti", 0.9353, 0.5585, 0.8652], ["O", 0.0563, 0.7954, 0.7631], ["O", 0.6345, 0.8751, 0.7654], ["Ti", 0.3145, 0.3382, 0.9357], ["O", 0.3823, 0.0729, 0.9174], ["O", 0.4841, 0.0568, 0.9619], ["O", 0.4087, 0.5503, 0.7101], ["Ti", 0.0874, 0.964, 0.7481], ["O", 0.8762, 0.1584, 0.8527], ["B", 0.4102, 0.1037, 0.9473], ["O", 0.2026, 0.1966, 0.9117], ["O", 0.2214, 0.766, 0.9042], ["Ti", 0.0179, 0.0747, 0.9222], ["O", 0.3075, 0.1216, 0.6644], ["Ti", 0.5961, 0.5841, 0.7349], ["Ti", 0.0908, 0.6575, 0.7497], ["Ti", 0.223, 0.9273, 0.9022], ["O", 0.0564, 0.9129, 0.9145], ["O", 0.8018, 0.7207, 0.8676], ["O", 0.2238, 0.7736, 0.7197], ["O", 0.5711, 0.3862, 0.9046], ["Ti", 0.8638, 0.7604, 0.9117], ["O", 0.6781, 0.5362, 0.8241], ["Ti", 0.8331, 0.6404, 0.8016], ["O", 0.2098, 0.8244, 0.6658], ["O", 0.2557, 0.6396, 0.765], ["O", 0.9766, 0.5966, 0.7158], ["O", 0.8337, 0.6691, 0.6685], ["Ti", 0.5236, 0.5475, 0.8053], ["O", 0.5201, 0.7956, 0.8985], ["Ti", 0.4857, 0.7989, 0.8545], ["O", 0.4515, 0.9322, 0.8413], ["Ti", 0.6344, 0.5369, 0.8696], ["O", 0.1443, 0.4924, 0.7129], ["O", 0.3571, 0.1857, 0.9597], ["O", 0.9931, 0.9871, 0.6645], ["O", 0.5132, 0.2046, 0.8582], ["O", 0.6835, 0.011, 0.7116], ["Ti", 0.0152, 0.3157, 0.8374], ["O", 0.2216, 0.3299, 0.7533], ["B", 0.4028, 0.571, 0.6797], ["O", 0.496, 0.0289, 0.6656], ["Ti", 0.8489, 0.8786, 0.8451], ["O", 0.1905, 0.3355, 0.9604], ["O", 0.9345, 0.185, 0.9114], ["Ti", 0.4318, 0.0667, 0.7612], ["O", 0.0155, 0.5132, 0.9608], ["Ti", 0.4198, 0.0797, 0.8313], ["O", 0.8121, 0.3629, 0.9121], ["O", 0.2315, 0.9723, 0.8617], ["Ti", 0.4547, 0.7676, 0.7782], ["Ti", 0.208, 0.2203, 0.7883], ["O", 0.9234, 0.9339, 0.7232], ["O", 0.8423, 0.8119, 0.8089], ["Ti", 0.1484, 0.6409, 0.6895], ["Ti", 0.2222, 0.4959, 0.8829], ["O", 0.6549, 0.1079, 0.8918], ["O", 0.788, 0.1496, 0.6624], ["O", 0.456, 0.5949, 0.7636], ["O", 0.3165, 0.6501, 0.8596], ["O", 0.6532, 0.6395, 0.9106], ["O", 0.814, 0.6663, 0.9539], ["O", 0.9574, 0.657, 0.8321], ["O", 0.489, 0.5477, 0.6628], ["O", 0.7473, 0.4298, 0.8632], ["O", 0.9307, 0.6469, 0.901], ["O", 0.6905, 0.7472, 0.7182], ["Ti", 0.6535, 0.4937, 0.9403], ["Ti", 0.7818, 0.0577, 0.8851], ["O", 0.6747, 0.4892, 0.7159], ["O", 0.2791, 0.0826, 0.7632], ["O", 0.8084, 0.3107, 0.7118], ["O", 0.3603, 0.4978, 0.9117], ["Ti", 0.9376, 0.3457, 0.9338], ["Ti", 0.7754, 0.9734, 0.7395], ["O", 0.1155, 0.4895, 0.9158], ["O", 0.2516, 0.1074, 0.8217], ["O", 0.9086, 0.5429, 0.7786]]}, "definitions": "The barrier for holes is the channel's valence edge less the insulator's, and that for electrons is the insulator's conduction edge less the channel's. By our own rule, the glass's valence edge passes over one filled level for every 20 anions, which in oxides usually puts it 0.2 to 0.7 eV under the highest, and with nitrogen can put it further. Its conduction edge passes over up to as many empty levels that are spread over fewer than ten atoms.", "run_times": ["r²SCAN and HSE06 on the channel's crystal (4 atoms): 11 s on 16 vCPUs (Intel Xeon).", "melt, quench and vibrations of the glass with PET-MAD, 6 runs (106 atoms): 2,119 to 2,227 s each on 4 vCPUs (AMD EPYC).", "r²SCAN relaxation of the glass in the DFT code, 6 runs (106 atoms): 169 to 763 s each on 16 vCPUs (AMD EPYC, Intel Xeon).", "levels of the glass in the DFT code, once with HSE06 and twice with dielectric-dependent PBE0, 6 runs (106 atoms): 281 to 658 s each on 16 vCPUs (AMD EPYC, Intel Xeon).", "melt and quench of the insulator on the channel with PET-MAD, 10 runs (289 atoms): 703 to 2,804 s each on 16 vCPUs (AMD EPYC, Intel Xeon).", "r²SCAN relaxation of the stack in the DFT code, 10 runs (379 atoms): 392 to 1,318 s each on 16 vCPUs (AMD EPYC, Intel Xeon)."]}